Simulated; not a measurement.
{"formula": "Ti7MoN8", "space_group": "Fm-3m", "property": "shifts of the vibrations at Γ with pressure", "method": {"name": "harmonic modes at Γ, from force constants by perturbation theory in r²SCAN, in cells with 2% less and more volume, with the shape and atoms relaxed", "program": "The DFT code, with our own scripts for the modes and their slopes", "known_error": "In our only test on a metal, Sb, the slope was nearly twice the measured one, while in 14 insulators without moments, half of 62 measured slopes, all under 10 cm⁻¹ per GPa, were met within 0.4."}, "notes": ["A Grüneisen parameter is −d ln ν/d ln V, and a slope is that times the frequency over the bulk modulus, both at zero pressure and 0 K.", "A line whose frequency is imaginary or zero is given no shift.", "In our tests, two codes' Grüneisen parameters differed by up to 0.15 for lines above 170 cm⁻¹, and mostly by up to 0.4 for those from 90 to 150, and none under 90 was compared. For a line near 90 cm⁻¹ that pressure softens fast, they were −5.9 and −4.4.", "A negative frequency is an imaginary one.", "The k-points can move a metal's low modes far: in our tests a denser mesh raised one by half in one metal, and made a large imaginary one real in another."], "caution": "Some of these results are doubtful; see the notes after them.", "structure": {"cell": {"a": 8.484}, "sites": [["Ti", "4a", 0, 0, 0], ["Ti", "24d", 0, 0.25, 0.25], ["Mo", "4b", 0.5, 0.5, 0.5], ["N", "8c", 0.25, 0.25, 0.25], ["N", "24e", 0.2448, 0, 0]], "relaxed_in": "r²SCAN", "starting_structure": "an ordered model of a disordered alloy, made by putting other elements into a structure from the Materials Project or the Crystallography Open Database and relaxing it with the learned potential PET-OMat"}, "values": {"highest_mode_slope_cm-1_per_GPa": 3.3, "highest_mode_gruneisen_parameter": 1.6, "least_gruneisen_parameter_of_modes_from_50_cm-1": 1.39, "modes": [{"frequency_cm-1": -48, "symmetry": "T1u", "allowed_in": "infrared", "gruneisen_parameter": null, "slope_cm-1_per_GPa": null, "kinetic_energy_and_motion": "Mo 64%, Ti 31%"}, {"frequency_cm-1": 112, "symmetry": "T2u", "allowed_in": "neither Raman nor infrared", "gruneisen_parameter": 7.2, "slope_cm-1_per_GPa": 2.6, "kinetic_energy_and_motion": "Ti 98%"}, {"frequency_cm-1": 167, "symmetry": "T1u", "allowed_in": "infrared", "gruneisen_parameter": 3.8, "slope_cm-1_per_GPa": 2.1, "kinetic_energy_and_motion": "Ti 92%"}, {"frequency_cm-1": 184, "symmetry": "Eu", "allowed_in": "neither Raman nor infrared", "gruneisen_parameter": 3.4, "slope_cm-1_per_GPa": 2.1, "kinetic_energy_and_motion": "Ti 100%"}, {"frequency_cm-1": 248, "symmetry": "T2u", "allowed_in": "neither Raman nor infrared", "gruneisen_parameter": 1.42, "slope_cm-1_per_GPa": 1.2, "kinetic_energy_and_motion": "Ti 95%"}, {"frequency_cm-1": 260, "symmetry": "A2u", "allowed_in": "neither Raman nor infrared", "gruneisen_parameter": 2.09, "slope_cm-1_per_GPa": 1.8, "kinetic_energy_and_motion": "Ti 100%"}, {"frequency_cm-1": 267, "symmetry": "T1u", "allowed_in": "infrared", "gruneisen_parameter": 1.39, "slope_cm-1_per_GPa": 1.2, "kinetic_energy_and_motion": "Ti 91%"}, {"frequency_cm-1": 312, "symmetry": "T1u", "allowed_in": "infrared", "gruneisen_parameter": 1.79, "slope_cm-1_per_GPa": 1.8, "kinetic_energy_and_motion": "Ti 99%"}, {"frequency_cm-1": 492, "symmetry": "T1u", "allowed_in": "infrared", "gruneisen_parameter": 2.27, "slope_cm-1_per_GPa": 3.7, "kinetic_energy_and_motion": "N 80%, Ti 18%; stretches Ti–N"}, {"frequency_cm-1": 514, "symmetry": "T2u", "allowed_in": "neither Raman nor infrared", "gruneisen_parameter": 2.04, "slope_cm-1_per_GPa": 3.5, "kinetic_energy_and_motion": "N 93%; stretches Ti–N"}, {"frequency_cm-1": 525, "symmetry": "T2g", "allowed_in": "Raman", "gruneisen_parameter": 1.76, "slope_cm-1_per_GPa": 3.0, "kinetic_energy_and_motion": "N 100%; stretches Ti–N"}, {"frequency_cm-1": 528, "symmetry": "T1g", "allowed_in": "neither Raman nor infrared", "gruneisen_parameter": 1.75, "slope_cm-1_per_GPa": 3.0, "kinetic_energy_and_motion": "N 100%; stretches Ti–N"}, {"frequency_cm-1": 536, "symmetry": "T1u", "allowed_in": "infrared", "gruneisen_parameter": 1.91, "slope_cm-1_per_GPa": 3.4, "kinetic_energy_and_motion": "N 94%; stretches Ti–N"}, {"frequency_cm-1": 560, "symmetry": "T1u", "allowed_in": "infrared", "gruneisen_parameter": 1.77, "slope_cm-1_per_GPa": 3.3, "kinetic_energy_and_motion": "N 96%; stretches Ti–N"}, {"frequency_cm-1": 583, "symmetry": "Eg", "allowed_in": "Raman", "gruneisen_parameter": 1.78, "slope_cm-1_per_GPa": 3.4, "kinetic_energy_and_motion": "N 100%; stretches Mo–N and Ti–N"}, {"frequency_cm-1": 584, "symmetry": "T2g", "allowed_in": "Raman", "gruneisen_parameter": 1.49, "slope_cm-1_per_GPa": 2.9, "kinetic_energy_and_motion": "N 100%; stretches Ti–N"}, {"frequency_cm-1": 624, "symmetry": "A1g", "allowed_in": "Raman", "gruneisen_parameter": 1.6, "slope_cm-1_per_GPa": 3.3, "kinetic_energy_and_motion": "N 100%; stretches Mo–N and Ti–N"}], "bulk_modulus_GPa": 304}, "ground_state": {"method": "r²SCAN", "program": "dft", "energy_above_hull_meV_per_atom": 29, "magnetic_order": "none"}, "notes_on_the_results": {"notes": ["In frozen waves, with the same functional and other k-points, the mode nearest to the one at 48i cm⁻¹ lies at 81i, so that frequency is doubtful.", "If it's really a metal, free electrons largely hide the infrared lines.", "The lowest frequency is too near zero to tell whether the crystal would distort, since for such a vibration a real one under 53 cm⁻¹ can't be told from an imaginary one.", "Its harmonic spectrum, by frozen waves, has a mode of 187i cm⁻¹ at L, so the crystal may distort at 0 K, and all of this is for the undistorted structure."]}, "run_times": {"this_property": ["r²SCAN relaxation in a fixed cell, 3 runs (16 atoms, 9×9×9 k-mesh): from 6 s (1 step) to 9 s (3 steps) on 16 vCPUs (AMD EPYC), summing to 24 s.", "r²SCAN DFPT Γ-point phonons with their ground state, 3 runs (16 atoms, 9×9×9 k-mesh): 21 to 24 min each on 16 vCPUs (AMD EPYC), summing to 68 min.", "Together these used 18 vCPU-hours."]}}